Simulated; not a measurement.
{"formula": "Na6Ni3MnSb2O12", "space_group": "P2", "property": "Mössbauer parameters", "of": {"nucleus": "121Sb"}, "method": {"name": "r²SCAN", "program": "dft", "known_error": "In our tests its isomer shifts missed 16 measured ones by 0.5 mm/s on average, and its quadrupole couplings missed 83 measured ones of various elements, three of them Sb's, by 10% in the median."}, "notes": ["The parameters are for atoms at rest. Velocities are for the γ ray of 37.13 keV. They are calculated without the U, on the structure and in the magnetic order that r²SCAN+U gave. The coupling is eQVzz, for the ground level's tabulated quadrupole moment Q of −543 mb (Stone, IAEA, INDC(NDS)-0833, 2021). A site's number counts its element's sites in the structure's order.", "The hyperfine field rests on the calculated magnetic order, leaves out its orbital and dipolar parts, and isn't given as a value. At Sb in Pd₂MnSb it was 15% too large (Phys. Rev. C 13, OSTI 7362589).", "The isomer shift is against InSb, from the density at the nucleus by a straight line that is fitted to the measured shifts of 16 sites. In our tests that line put InSb itself at +0.47 mm/s, and not at zero. How well it ranks similar crystals hasn't been tested.", "Spin–orbit coupling is left out, which can move the gradients at and beside Sb. In our tests it moved some heavy elements' by next to nothing, and Bi's in Bi₂Se₃ by over half.", "The gradients are those of the magnetic state, whose order, uneven filling of the orbitals or slight distortion can give a site a gradient or an asymmetry that the structure's symmetry forbids.", "The remaining notes are on the crystal's structure and ground state.", "In our tests on oxides, the gap in r²SCAN with a U missed measured ones by 0.5 eV on average, and was about as often too wide as too narrow.", "r²SCAN+U can choose the wrong magnetic order, or give one to a crystal that really has none."], "caution": "The crystal's structure or ground state is in some doubt; see the notes after the results.", "structure": {"cell": {"a": 5.354, "b": 9.271, "c": 5.627, "beta": 108.5}, "sites": [["Na", "1a", 0, 0, 0], ["Na", "1a", 0, 0.3206, 0], ["Na", "1a", 0, 0.649, 0], ["Na", "1c", 0.5, 0.1487, 0], ["Na", "1c", 0.5, 0.4955, 0], ["Na", "1c", 0.5, 0.8271, 0], ["Ni", "1b", 0, 0.1576, 0.5], ["Ni", "1b", 0, 0.4888, 0.5], ["Ni", "1d", 0.5, 0.9911, 0.5], ["Mn", "1d", 0.5, 0.6575, 0.5], ["Sb", "1b", 0, 0.8269, 0.5], ["Sb", "1d", 0.5, 0.3208, 0.5], ["O", "2e", 0.2186, 0.6672, 0.709], ["O", "2e", 0.2286, 0.9843, 0.7039], ["O", "2e", 0.2423, 0.8295, 0.2919], ["O", "2e", 0.2514, 0.3231, 0.7035], ["O", "2e", 0.2694, 0.4759, 0.2916], ["O", "2e", 0.2734, 0.1634, 0.296]], "relaxed_in": "r²SCAN+U (U = 2.4 eV on Ni and 1.7 eV on Mn)", "starting_structure": "a calculated one from the Materials Project"}, "values": {"sites": {"Sb1": {"isomer_shift_mm_per_s": 7.22, "quadrupole_coupling_mm_per_s": -1.23, "Vzz_1e21_V_per_m2": 2.81, "asymmetry": 0.51, "Vzz_axis": "at 76° to its shortest bond (to O)", "contact_hyperfine_field_T": null}, "Sb2": {"isomer_shift_mm_per_s": 7.17, "quadrupole_coupling_mm_per_s": -1.17, "Vzz_1e21_V_per_m2": 2.68, "asymmetry": 0.5, "Vzz_axis": "at 54° to its shortest bond (to O)", "contact_hyperfine_field_T": null}}, "mean_isomer_shift_mm_per_s": 7.19}, "ground_state": {"method": "r²SCAN+U", "program": "dft", "energy_above_hull_meV_per_atom": 4, "magnetic_order": "ferrimagnetic", "kind_of_order_is_decided_in_this_method": false}, "notes_on_the_results": {"notes": ["At Sb1 the calculation gives a contact hyperfine field of +18.3 T, counted as positive along the crystal's net spin moment.", "At Sb2 the calculation gives a contact hyperfine field of +9.0 T, counted as positive along the crystal's net spin moment.", "By Löwdin's projections, Sb1's valence shell holds 1.04 s and 1.87 p electrons, of which the p orbital along the axis of Vzz holds 0.62 electrons, and the two across it 0.62 each on average; Sb2's valence shell holds 1.04 s and 1.86 p electrons, of which the p orbital along the axis of Vzz holds 0.62 electrons, and the two across it 0.62 each on average. These counts move charge from anions to cations, so they compare only between sites with like neighbours, and to about 0.03 electron. In our tests an imbalance of under 0.2 electron followed the gradient poorly. In a few test crystals an s electron was worth about −19 mm/s of shift, and a p electron +1.", "The remaining notes are on the crystal's structure and ground state.", "The magnetic order is undecided, since the lowest states are too close to rank with confidence."]}, "run_times": {"this_property": ["r²SCAN single point (24 atoms, 40 k-points, spin-polarised): 22 s on 4 vCPUs (AMD EPYC).", "r²SCAN single point (24 atoms, 144 k-points, spin-polarised): 30 s on 16 vCPUs (Intel Xeon).", "r²SCAN single point with electric field gradients (24 atoms, 144 k-points, spin-polarised): 58 s on 16 vCPUs (Intel Xeon).", "r²SCAN single point (24 atoms, 144 k-points, spin-polarised): 84 s on 16 vCPUs (Intel Xeon).", "Together these used 47 vCPU-minutes."]}}